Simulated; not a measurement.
{"formula": "Ti8S3", "space_group": "C2/m", "property": "surface energy and work function", "of": {"face": "(0 0 1)", "terminations": ["S, with Ti at 0.18 Å beneath it as cut", "S, with Ti at 0.34 Å and Ti at 0.80 Å beneath it as cut"]}, "method": {"name": "r²SCAN on a slab", "program": "dft", "known_error": "In our r²SCAN tests on four faces of Fe and Ni, work functions were 0.25 to 1.0 eV too low, and Fe's mean surface energy matched measurement; other magnets' are untested."}, "notes": ["The slab was started in the crystal's magnetic order, and no other was tried at the face.", "The surface stress is rough: in our test on one face of a metal, it went from 0.8 to 1.9 N/m with the mesh and the thickness.", "The moments are sizes, for each element's outermost atoms, however deep those lie. Each is within a sphere whose radius is about 0.4 of its atom's shortest bond, so a change in that bond at the face changes the value by that alone.", "The cut breaks 33.8 Ti–Ti (2.85 to 3.40 Å) and 21.7 Ti–S (2.44 to 2.97 Å) bonds per nm², for the two new faces together.", "The slab's two sides differ, so its energy and stress are their means, and any pair of numbers is in the order of the terminations.", "The slab is bare and stoichiometric. A learned potential (PET-OMat) chose its cut and starting positions, from which r²SCAN relaxed it, with its middle held. A reconstruction may have been missed, and no other thickness was tried.", "The remaining notes are on the crystal's structure and ground state.", "r²SCAN can give a metal moments that are too large, or that the real one lacks, and can choose the wrong order."], "caution": "The crystal's structure or ground state is in some doubt; see the notes after the results.", "values": {"mean_surface_energy_J_per_m2": 1.78, "work_function_eV": [3.49, 3.86], "mean_tensile_surface_stress_averaged_over_directions_N_per_m": 1.0, "outer_atoms_move_out_from_slab_middle_A": [{"S": 0.01}, {"S": -0.03}], "moment_within_spheres_of_topmost_atoms_μB": [{"Ti": 0.85}, {"Ti": 0.04}], "their_moment_within_spheres_in_the_crystal_μB": [{"Ti": 0.07}, {"Ti": 0.0}]}, "structure": {"cell": {"a": 24.967, "b": 3.317, "c": 19.18, "beta": 122.84}, "sites": [["Ti", "4i", 0.0092, 0, 0.4119], ["Ti", "4i", 0.0111, 0, 0.9256], ["Ti", "4i", 0.0602, 0, 0.7807], ["Ti", "4i", 0.1527, 0, 0.7017], ["Ti", "4i", 0.1632, 0, 0.3445], ["Ti", "4i", 0.2001, 0, 0.9684], ["Ti", "4i", 0.2345, 0, 0.5405], ["Ti", "4i", 0.2821, 0, 0.8929], ["Ti", "4i", 0.2957, 0, 0.3726], ["Ti", "4i", 0.3042, 0, 0.75], ["Ti", "4i", 0.3291, 0, 0.1618], ["Ti", "4i", 0.3781, 0, 0.5689], ["Ti", "4i", 0.4051, 0, 0.0851], ["Ti", "4i", 0.4213, 0, 0.9288], ["Ti", "4i", 0.4315, 0, 0.4444], ["Ti", "4i", 0.4496, 0, 0.7777], ["S", "4i", 0.0542, 0, 0.3231], ["S", "4i", 0.107, 0, 0.1847], ["S", "4i", 0.1289, 0, 0.5324], ["S", "4i", 0.1302, 0, 0.0284], ["S", "4i", 0.257, 0, 0.2206], ["S", "4i", 0.4277, 0, 0.3092]], "relaxed_in": "r²SCAN", "starting_structure": "a measured one from the Crystallography Open Database", "slab": {"atoms": 44, "thickness_A": 16.1, "surface_cell": {"a": 3.32, "b": 12.59, "gamma": 97.6}}}, "ground_state": {"method": "r²SCAN", "program": "dft", "energy_above_hull_meV_per_atom": 9, "magnetic_order": "ferrimagnetic", "kind_of_order_is_decided_in_this_method": false}, "notes_on_the_results": {"notes": ["Another cut of this face gives 1.65 J/m², as the mean of its two sides.", "The remaining notes are on the crystal's structure and ground state.", "The magnetic order is undecided, since the lowest states are too close to rank with confidence."]}, "run_times": {"this_property": ["The learned potential PET-OMat, first guess at the structure, which DFT may not use (44 atoms): 7 s on 4 vCPUs (AMD EPYC).", "The learned potential PET-OMat, screening and relaxations of candidate slabs, 4 runs: from 2.4 min (at most 96 atoms, 1 face) to 6.1 min (at most 96 atoms, 9 faces) on 16 vCPUs (AMD EPYC), summing to 16 min.", "r²SCAN relaxation in a fixed cell, 6 runs (44 atoms, spin-polarised, cell with vacuum): from 5.8 min (33 k-points, 5 steps) to 13 min (33 k-points, 8 steps) on 16 vCPUs (AMD EPYC), summing to 50 min.", "r²SCAN single point, 9 runs (44 atoms, spin-polarised): from 4.6 min (51 k-points, cell with vacuum) to 11 min (425 k-points) on 16 vCPUs (AMD EPYC), summing to 66 min.", "Together these used 35 vCPU-hours.", "These runs were for 6 cuts of its faces together."]}}